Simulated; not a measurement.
{"series": "Capture at the (-1/-2) level of defects on a site of B in bulk hexagonal BN", "what_changes": "the atom that is put in", "about": "These values are gathered from the members' own records, and the series may have further members that aren't given here. A pair of members is compared in the methods that have both. The methods disagree on it if two put it in opposite orders, each by more than any stated margin, and it's otherwise too close to tell if one is within that margin. Signs are counted likewise. A percentage is null where the mean size is within the margin. Agreement between methods doesn't show that they're right.", "quantities": [{"quantity": "the level above the valence band, in eV", "methods_and_checks": ["DFT, in supercells of 120 to 224 sites, with the screened hybrid HSE06, r²SCAN with 1/ε∞ of exact exchange (DD-r²SCAN), the middle-range hybrid HISS and plain r²SCAN. Each has its own band edges and its own curves, along the line between the two charges' minima. A small v is a vacancy. HSE06's levels passed their lab check, missing 55 measured ones, mostly in Si, Ge and GaN, by 0.13 eV on average (10% of the gap), while HISS's and r²SCAN's failed it. HSE06's differences within a host missed by 0.14 eV, nearly their own mean size, its only three in oxides were about 0.4 eV too shallow, and no gate oxide or silicon nitride was checked."], "members": [{"member": "v_B", "note": "Its own record has further notes.", "HSE06": 3.88, "DD-r²SCAN": 4.69, "HISS": 4.47, "r²SCAN": 3.41}, {"member": "Al_B", "note": "-1 is never the stable charge.", "HSE06": 5.14, "DD-r²SCAN": 5.9, "HISS": 5.76, "r²SCAN": 4.61}], "agreement": {"margin": 0.03, "all methods": {"on_each_member's_sign": {"agree": 2, "disagree": 0}, "on_each_pair's_order": {"agree": 1, "disagree": 0}}, "DD-r²SCAN against HSE06": {"on_each_member's_sign": {"agree": 2, "disagree": 0}, "on_each_pair's_order": {"agree": 1, "disagree": 0}, "mean_difference": 0.785, "mean_absolute_difference_as_percent_of_the_mean_size": 17.4, "mean_absolute_difference_in_changes_between_members_as_percent_of_their_mean_size": 4.0}, "HISS against HSE06": {"on_each_member's_sign": {"agree": 2, "disagree": 0}, "on_each_pair's_order": {"agree": 1, "disagree": 0}, "mean_difference": 0.605, "mean_absolute_difference_as_percent_of_the_mean_size": 13.4, "mean_absolute_difference_in_changes_between_members_as_percent_of_their_mean_size": 2.4}, "r²SCAN against HSE06": {"on_each_member's_sign": {"agree": 2, "disagree": 0}, "on_each_pair's_order": {"agree": 1, "disagree": 0}, "mean_difference": -0.5, "mean_absolute_difference_as_percent_of_the_mean_size": 11.1, "mean_absolute_difference_in_changes_between_members_as_percent_of_their_mean_size": 4.8}}}, {"quantity": "the mean of the two charges' relaxation energies, in eV", "methods_and_checks": ["DFT, in supercells of 120 to 224 sites, with the screened hybrid HSE06, r²SCAN with 1/ε∞ of exact exchange (DD-r²SCAN), the middle-range hybrid HISS and plain r²SCAN. Each has its own band edges and its own curves, along the line between the two charges' minima. A small v is a vacancy. These missed their lab check: 20 in HSE06, mostly in GaN, were too large by 0.17 eV on average (53% of their mean), as an offset and not a factor, though changes within a host were good to 28%."], "members": [{"member": "v_B", "note": "Its own record has further notes.", "HSE06": 1.13, "DD-r²SCAN": 1.16, "HISS": 1.16, "r²SCAN": 1.05}, {"member": "Al_B", "note": "-1 is never the stable charge.", "HSE06": 1.04, "DD-r²SCAN": 1.13, "HISS": 1.16, "r²SCAN": 0.98}], "agreement": {"margin": 0.03, "all methods": {"on_each_member's_sign": {"agree": 2, "disagree": 0}, "on_each_pair's_order": {"agree": 0, "disagree": 0, "too_close_to_tell": 1}}, "DD-r²SCAN against HSE06": {"on_each_member's_sign": {"agree": 2, "disagree": 0}, "on_each_pair's_order": {"agree": 0, "disagree": 0, "too_close_to_tell": 1}, "mean_difference": 0.06, "mean_absolute_difference_as_percent_of_the_mean_size": 5.5, "mean_absolute_difference_in_changes_between_members_as_percent_of_their_mean_size": 66.7}, "HISS against HSE06": {"on_each_member's_sign": {"agree": 2, "disagree": 0}, "on_each_pair's_order": {"agree": 0, "disagree": 0, "too_close_to_tell": 1}, "mean_difference": 0.075, "mean_absolute_difference_as_percent_of_the_mean_size": 6.9, "mean_absolute_difference_in_changes_between_members_as_percent_of_their_mean_size": 100.0}, "r²SCAN against HSE06": {"on_each_member's_sign": {"agree": 2, "disagree": 0}, "on_each_pair's_order": {"agree": 1, "disagree": 0}, "mean_difference": -0.07, "mean_absolute_difference_as_percent_of_the_mean_size": 6.5, "mean_absolute_difference_in_changes_between_members_as_percent_of_their_mean_size": 22.2}}}]}